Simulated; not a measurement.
{"formula": "Sr3Mg3Ga8", "space_group": "Immm", "property": "electric field gradients and quadrupole couplings", "method": {"name": "r²SCAN", "program": "dft", "known_error": "In our tests on 74 crystals, 83 quadrupole couplings of various elements lay typically 10% from the measured ones, and within 25% four times in five, though small ones can be far off."}, "notes": ["The gradients are for atoms at rest. Vzz is the tensor's principal value of largest size. A coupling is the size of eQVzz/h, for the isotope's tabulated quadrupole moment Q (Stone, IAEA, INDC(NDS)-0833, 2021). A site's number counts its element's sites in the structure's order."], "caution": "Some of these results are doubtful; see the notes after them.", "values": {"sites": {"Sr1": {"Vzz_1e21_V_per_m2": 1.29, "asymmetry": 0.4, "isotope": "87Sr", "quadrupole_coupling_size_MHz": 9.49, "highest_NQR_line_MHz": 1.56}, "Sr2": {"Vzz_1e21_V_per_m2": -2.61, "asymmetry": 0.54, "isotope": "87Sr", "quadrupole_coupling_size_MHz": 19.2, "highest_NQR_line_MHz": 3.13}, "Mg1": {"Vzz_1e21_V_per_m2": 0.21, "asymmetry": 0.29, "isotope": "25Mg", "quadrupole_coupling_size_MHz": 1.03, "highest_NQR_line_MHz": 0.305}, "Mg2": {"Vzz_1e21_V_per_m2": 0.49, "asymmetry": 0.4, "isotope": "25Mg", "quadrupole_coupling_size_MHz": 2.36, "highest_NQR_line_MHz": 0.688}, "Ga1": {"Vzz_1e21_V_per_m2": 4.72, "asymmetry": 0.98, "isotope": "69Ga", "quadrupole_coupling_size_MHz": 19.5, "highest_NQR_line_MHz": 11.2}, "Ga2": {"Vzz_1e21_V_per_m2": -1.99, "asymmetry": 0.95, "Vzz_axis": "along a", "isotope": "69Ga", "quadrupole_coupling_size_MHz": 8.22, "highest_NQR_line_MHz": 4.68}}}, "structure": {"cell": {"a": 4.479, "b": 10.025, "c": 13.777}, "sites": [["Sr", "2a", 0, 0, 0], ["Sr", "4i", 0, 0, 0.2998], ["Mg", "2d", 0.5, 0, 0.5], ["Mg", "4h", 0, 0.2072, 0.5], ["Ga", "8l", 0, 0.273, 0.1484], ["Ga", "8l", 0, 0.3675, 0.3352]], "relaxed_in": "r²SCAN", "starting_structure": "a calculated one from the Alexandria database"}, "ground_state": {"method": "r²SCAN", "program": "dft", "energy_above_hull_meV_per_atom": 32, "magnetic_order": "none"}, "notes_on_the_results": {"notes": ["At Ga2, a coarser mesh of k-points changes the gradient by 10%.", "By Löwdin's projections, Ga1's p orbital along the axis of Vzz holds 0.76 electrons, and the two across it 0.83 each on average; Ga2's p orbital along the axis of Vzz holds 0.76 electrons, and the two across it 0.77 each on average. These counts move charge from anions to cations, so they compare only between sites with like neighbours, and to about 0.03 electron. In our tests an imbalance of under 0.2 electron followed the gradient poorly.", "At Sr1, Sr2, Mg1 and Mg2, a coarser mesh of k-points may change the gradient by up to a quarter, or by 0.04 × 10²¹ V/m² where it is small.", "Where the asymmetry is near 1, Vzz's sign and axis say little."]}, "run_times": {"this_property": ["r²SCAN single point with electric field gradients, 2 runs (14 atoms): 16 s (288 k-points) and 30 s (675 k-points) on 16 vCPUs (Intel Xeon).", "r²SCAN single point (14 atoms, 288 k-points): 21 s on 16 vCPUs (Intel Xeon).", "Together these used 18 vCPU-minutes."]}}